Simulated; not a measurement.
{"formula": "Mn4Pd5Cu", "space_group": "Pmmm", "property": "magnetic moments under pressure", "method": {"name": "r²SCAN, from cells of slightly less and more volume with the shape and atoms relaxed, at 0 K", "program": "dft", "known_error": "In our tests of r²SCAN on three strongly magnetic metals, the net moment's fall with pressure was within 12% of the measured one in two of them, but three times too small in YFe₂, and in 29 crystals whose d ln m/d ln V was 1 or more, another meta-GGA found no magnetic order in half, and typically differed by a factor of two in the rest."}, "notes": ["r²SCAN can give V, Cr or Mn moments that are too large, or that the real metal lacks, and may then make it far too soft. In one test, on ten metals in which a third or more of the atoms were of those elements and had at least 1 μB, three bulk moduli were 24 to 43% below the measured ones, and the rest within 18%.", "The remaining notes are on the crystal's structure and ground state.", "r²SCAN can give a metal moments that are too large, or that the real one lacks, and can choose the wrong order.", "r²SCAN's large moments on Mn made several metals' volumes over 5% too large in our tests."], "caution": "The crystal's structure or ground state is in some doubt; see the notes after the results.", "structure": {"cell": {"a": 2.848, "b": 3.577, "c": 14.172}, "sites": [["Mn", "2q", 0, 0, 0.102], ["Mn", "2q", 0, 0, 0.307], ["Pd", "1f", 0.5, 0.5, 0], ["Pd", "2t", 0.5, 0.5, 0.2019], ["Pd", "2t", 0.5, 0.5, 0.403], ["Cu", "1c", 0, 0, 0.5]], "relaxed_in": "r²SCAN", "starting_structure": "a calculated one from the Alexandria database"}, "values": {"log_moment_slope_with_log_volume": 0.39, "hydrostatic_bulk_modulus_GPa": 146}, "ground_state": {"method": "r²SCAN", "program": "dft", "energy_above_hull_meV_per_atom": 0, "magnetic_order": "antiferromagnetic"}, "notes_on_the_results": {"notes": ["With 2% less and more volume (steps of 0.02 in ln V), and the shape and atoms relaxed, in the same magnetic order, the pressure changes by +3.06 and −2.77 GPa, which is a bulk modulus of 146 GPa. Each 1% of volume changes a by 0.39%, b by 0.23% and c by 0.37%.", "The integral of the spin density's size, which is 1.79 μB per atom, changes by −0.80% when squeezed and by +0.77% when stretched, so d ln m/d ln V is 0.39.", "The remaining notes are on the crystal's structure and ground state.", "The crystal's relaxation began in space group P4/mmm with 10 atoms in the primitive cell, and didn't keep that symmetry.", "Against the structure on which the magnetic orders were first compared, the lowest one's relaxation strains the crystal by up to 12.7%."]}, "run_times": {"this_property": ["r²SCAN relaxation in a fixed cell, 8 runs (20 atoms, 308 k-points, spin-polarised): from 31 s (2 steps) to 2.5 min (3 steps) on 16 vCPUs, summing to 13 min."]}}